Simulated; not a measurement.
{"formula": "HfPdIn", "space_group": "P-62m", "property": "orbital make-up of the electronic states", "method": {"name": "r²SCAN, with Löwdin's projections of the states", "program": "our DFT code", "known_error": "In our tests on 61 crystals, our DFT code and VASP agreed within 0.05 eV on a centre and 1 point on a share nine times in ten, but another choice of orbitals often changes a share by 10 to 60% of itself, and typically moves a centre by 0.1 eV, or by 0.3 for an early metal's d and 0.7 for a metal's p."}, "notes": ["Our DFT code projects the states on free atoms' orbitals, made orthogonal by Löwdin's method, and our own script averages over energy, so counts and shares are approximate.", "A shell's centre is the mean energy of the middle 80% of its filled states, over all its element's atoms, and its marks are the means around their 10% and 90% points. Its count includes its share of the bonds, so a formally empty shell has one too.", "Energies are from the Fermi level, and states are counted down to −12 eV, or −17 for Hf 5d, In 5s and In 5p. A shell may have gaps between its marks, so its centre is a mean and needn't be a level. Weight in a distant band can pull a mark far out, and the centre too.", "Densities of states are of both spins, and are converged to about 5%, except beside narrow peaks and in dips. Those at the Fermi level are averaged over about 0.1 eV, so beside a steep edge they take in its tail.", "The rest of the states lies in shells that aren't named, such as most elements' outer s, or in no orbital, as between the atoms. Most metals' empty p shells aren't projected on, so their neighbours' counts and shares take in part of that weight.", "These states are calculated without spin–orbit coupling, which would split Hf 5d and In 5p."], "caution": "The crystal's structure or ground state is in some doubt; see the notes after the results.", "values": {"filled_shells": {"Hf 5d": {"electrons_per_atom": 2.9, "centre_eV": -2.55, "lower_mark_eV": -5.8, "upper_mark_eV": -0.5}, "Pd 4d": {"electrons_per_atom": 9.2, "centre_eV": -4.03, "lower_mark_eV": -5.1, "upper_mark_eV": -2.7}, "In 5s": {"electrons_per_atom": 1.1, "centre_eV": -6.57, "lower_mark_eV": -8.7, "upper_mark_eV": -2.4}, "In 5p": {"electrons_per_atom": 2.4, "centre_eV": -3.15, "lower_mark_eV": -6.6, "upper_mark_eV": -0.8}}, "states_at_the_fermi_level_per_eV_per_atom": 0.37, "mean_states_per_eV_per_atom_in_ranges_from_the_fermi_level": {"−1.5 to 0 eV": 0.51, "−0.3 to 0 eV": 0.27, "0 to 0.3 eV": 0.55, "0 to 1.5 eV": 0.67}, "shares_at_the_fermi_level_percent": {"Hf 5d": 63, "Pd 4d": 15, "In 5p": 12, "In 5s": 2, "the rest": 8}, "states_at_the_fermi_level_per_eV_per_atom_of_its_element": {"Hf 5d": 0.71, "Pd 4d": 0.17, "In 5s": 0.02, "In 5p": 0.13}}, "structure": {"cell": {"a": 7.489, "c": 3.529}, "sites": [["Hf", "3f", 0.3971, 0, 0], ["Pd", "1a", 0, 0, 0], ["Pd", "2d", "1/3", "2/3", 0.5], ["In", "3g", 0.7299, 0, 0.5]], "relaxed_in": "r²SCAN", "starting_structure": "a calculated one from the Alexandria database"}, "ground_state": {"method": "r²SCAN", "program": "our DFT code", "energy_above_hull_meV_per_atom": 9, "magnetic_order": "none"}, "notes_on_the_results": {"notes": ["Within 1.5 eV of the Fermi level the density of states, per eV and atom and averaged over about 0.1 eV, is highest (1.02) at +1.10 eV. Within 1.5 eV of the Fermi level it is lowest (0.26) at −0.20 eV.", "The remaining notes are on the crystal's structure and ground state.", "The crystal lies 9 meV per atom above another structure of this formula, one built by analogy with a form of HfPdGa, in space group P-62c."]}, "run_times": {"this_property": ["Our DFT code, r²SCAN single point with density of states (9 atoms, 360 k-points, 1,900-point k-mesh for the density of states): 21 s on 16 vCPUs (AMD EPYC)."]}}